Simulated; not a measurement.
{"formula": "Ni3IrGa4", "space_group": "I4/mmm", "property": "magnetic ground state among collinear orders", "method": {"name": "r²SCAN", "program": "dft", "known_error": "On metals of V to Ni other than oxides and halides in our tests, it told rightly whether a magnet has a net moment or is an antiferromagnet in 82 of 96, made strong magnets' net moments 14% too large on average, and gave moments to 13 of 22 that have no magnetic order. Its competing phases and elements may have used any of our builds. Put on one zero, their energies agreed within 0.13 meV per atom in nine of ten, but about one magnetic run in fifty ended in another state."}, "notes": ["The moments are spins alone, and a site's is that within a sphere whose radius is about 0.4 of its atom's shortest bond.", "A label such as Ni1 counts that element's sites, in the structure's order.", "The values with spin–orbit coupling rest on a further run, with no atom moved and the spins started along c. All the others leave it out.", "Moments that are too large can reverse the polarisation's sign, as they do in iron.", "In our tests r²SCAN made most magnetic metals' net moments too large, a few by over half. A weak moment can be several times too large, and even a large one may not be real."], "caution": "Some of these results are doubtful; see the notes after them.", "values": {"magnetic_order": "ferromagnetic", "kind_of_order_is_decided_in_this_method": false, "net_moment_μB_per_formula_unit": 0.41, "magnetisation_T": 0.048, "site_moments_μB": {"Ni1": 0.28, "Ir": 0.1}, "spin_polarisation_at_fermi_level_percent": -1, "with_spin_orbit": {"sizes_of_spin_moments_μB": {"Ni": {"from": 0.03, "to": 0.33}}, "net_spin_moment_μB_per_formula_unit": 0.51}, "without_it_on_the_same_k_points": {"sizes_of_spin_moments_μB": {"Ni": {"from": 0.04, "to": 0.35}}, "net_spin_moment_μB_per_formula_unit": 0.55}, "list_of_orders": [{"order": "spins opposed in none of the Ni1–Ni1 pairs at 3.99 Å and all at 6.89 Å", "energy_meV_per_magnetic_atom": -12.5}, {"order": "spins opposed in all of the Ni1–Ni1 pairs at 3.99 Å and half at 6.89 Å", "energy_meV_per_magnetic_atom": -2.3}, {"order": "parallel spins", "energy_meV_per_magnetic_atom": 0}, {"order": "no moments", "energy_meV_per_magnetic_atom": 4.1}]}, "structure": {"cell": {"a": 3.993, "c": 12.576}, "sites": [["Ni", "2a", 0, 0, 0], ["Ni", "4e", 0, 0, 0.2555], ["Ir", "2b", 0, 0, 0.5], ["Ga", "8g", 0, 0.5, 0.1304]], "relaxed_in": "r²SCAN", "starting_structure": "a calculated one from the Alexandria database"}, "ground_state": {"method": "r²SCAN", "program": "dft", "energy_above_hull_meV_per_atom": 68}, "notes_on_the_results": {"notes": ["By their coarse meshes of k-points, the list's energies can be several meV off.", "The polarisation is averaged over about 0.1 eV, and is negative since it favours the minority spin.", "The magnetic order is undecided, since the lowest states are too close to rank with confidence. One of them has opposed spins and no net moment, and the values are for another. DFT often gives a metal weak moments that the real one lacks, so this one's may not be real.", "No state is clearly lower than this one, of those found from five collinear starts. The list's distances and energies, per magnetic atom, are from rougher runs with fewer k-points, on the structure relaxed from parallel spins. With the two compared states relaxed and with the full k-points, the best other state lies 0.2 meV per magnetic atom lower. That is so slight that parallel spins are shown by convention. The atoms that count as magnetic here are 1/3 of the Ni.", "Its states at the Fermi level have no value with spin–orbit coupling, since the ground state and the further runs with it and without it don't all have the same net moment, which may or may not be the coupling's doing."]}}